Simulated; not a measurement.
{"material": "amorphous Ge₂₃Sn₁₄Te₃₂Se₃₁", "nominal_atomic_percent": {"Ge": 23.0, "Se": 31.0, "Sn": 14.0, "Te": 32.0}, "how_its_cells_were_made": "A learned potential (a NEP) cooled 6 melts of about 100 atoms (starting temperature 1200 K) at 0.7 K/ps, under 0.3 GPa, and another, PET-MAD, annealed them. VASP, in r²SCAN+rVV10 without spin, then relaxed each glass's atoms and volume at 0 K. The melts were cooled under a load, which was chosen to bring six trial glasses near their measured densities. So fast a quench leaves more disorder than a real glass has, and the composition may really crystallise or unmix.", "cell": "Number 3 of 6. One cell's values scatter about the glass's.", "atoms_in_the_cell": {"Ge": 23, "Se": 31, "Sn": 14, "Te": 32}, "structure": {"method": "A learned potential's quench, last relaxed in r²SCAN+rVV10 by our DFT code.", "cubic_cell_side_angstrom": 14.586, "positions_angstrom": {"Ge": [[12.49, 3.82, 14.3], [8.66, 1.77, 11.55], [9.1, 13.79, 14.26], [2.83, 4.36, 6.89], [0.18, 10.82, 10.13], [12.04, 8.45, 8.98], [8.52, 13.56, 7.4], [9.12, 10.02, 14.5], [3.22, 6.58, 13.59], [0.0, 6.77, 0.63], [7.94, 8.33, 2.95], [6.87, 5.53, 2.85], [11.28, 0.87, 9.02], [6.29, 5.99, 8.27], [12.06, 12.85, 6.65], [5.49, 4.3, 12.0], [0.93, 6.41, 5.18], [6.23, 12.49, 7.58], [14.17, 13.82, 10.44], [3.23, 12.76, 11.09], [3.75, 11.56, 5.07], [7.74, 2.74, 3.57], [0.78, 2.92, 2.25]], "Se": [[6.42, 3.52, 1.69], [0.16, 13.01, 0.73], [11.9, 6.15, 8.36], [3.04, 4.93, 4.62], [5.38, 5.72, 14.02], [1.87, 5.29, 0.54], [13.78, 4.55, 5.16], [11.43, 10.02, 7.35], [10.48, 13.41, 1.59], [6.09, 11.4, 5.45], [10.4, 0.6, 12.76], [7.19, 0.17, 0.71], [8.91, 6.4, 1.94], [14.2, 7.62, 13.02], [5.59, 7.78, 6.87], [9.03, 8.51, 5.07], [3.99, 12.71, 13.51], [12.99, 1.28, 10.65], [2.87, 13.79, 5.54], [13.12, 11.91, 11.49], [9.6, 2.54, 9.45], [1.37, 14.4, 11.91], [12.66, 5.55, 1.37], [8.59, 5.79, 7.81], [8.01, 10.54, 2.02], [14.37, 8.58, 9.51], [2.16, 10.47, 11.39], [5.68, 7.58, 3.03], [1.43, 6.1, 7.71], [7.21, 4.59, 5.0], [6.56, 7.12, 10.38]], "Sn": [[11.23, 5.33, 5.72], [10.9, 10.91, 3.06], [5.54, 0.15, 13.31], [0.53, 10.19, 14.13], [3.92, 1.86, 4.78], [7.82, 8.78, 8.46], [13.48, 9.24, 5.72], [9.21, 5.86, 10.47], [2.93, 1.74, 10.5], [1.44, 13.55, 3.0], [11.46, 7.21, 13.4], [14.02, 3.89, 7.9], [12.84, 0.23, 1.11], [3.88, 8.84, 8.79]], "Te": [[2.97, 1.28, 2.05], [1.63, 2.07, 7.09], [6.8, 0.53, 4.58], [5.9, 10.9, 9.63], [0.55, 12.65, 8.3], [3.51, 11.47, 2.52], [10.34, 8.75, 10.91], [10.43, 2.66, 3.57], [12.23, 1.23, 6.7], [13.71, 1.15, 3.61], [13.47, 11.88, 4.4], [10.52, 2.36, 0.84], [6.7, 0.23, 10.77], [3.87, 2.37, 13.27], [11.34, 7.86, 4.09], [2.31, 10.07, 6.66], [14.53, 2.18, 14.28], [4.95, 3.77, 8.27], [0.31, 8.72, 2.26], [7.92, 1.51, 7.02], [3.4, 8.91, 0.28], [5.58, 10.02, 13.43], [11.99, 4.58, 11.93], [9.73, 12.86, 5.22], [11.68, 9.9, 0.35], [4.36, 14.27, 7.79], [8.51, 11.81, 12.75], [1.08, 3.97, 11.06], [7.7, 8.1, 13.49], [8.01, 3.78, 12.98], [2.76, 6.13, 11.0], [10.17, 13.12, 9.38]]}}, "density": {"method": "The volume that VASP's r²SCAN+rVV10 gave after the learned potential's quench.", "known_error": "It was about 4% under the measured density in 32 chalcogenide glasses and films.", "g_per_cm3": 5.28}, "thermal_conductivity": {"method": "Calculated by the harmonic theory of Allen and Feldman, in r²SCAN+rVV10 without spin, by our plane-wave PAW DFT code. That relaxed the cell's atoms again at its volume, to 0.003 eV/Å, and found its force constants by perturbation theory, at 300 eV and Γ. They were interpolated to 4×4×4 wavevectors. The long-ranged forces of the Born charges are left out in this cell, where the filled and empty levels at that k-point, which may be a defect's, lie within 0.5 eV, and the levels there are smeared by 0.05 eV. A mode's diffusivity sums its couplings to the others by the heat flux, and we gave that sum's delta function a Gaussian's standard deviation of 0.33 meV, which is four spacings of the lower half of the modes. The modes have Bose–Einstein statistics, and the structure is frozen at every temperature. Anharmonicity, the long free paths of sound waves, any electrons' heat and a film's interfaces are left out.", "known_error": "It usually reads low, and it failed its check on changes. For about 35 chalcogenide glasses and films at room temperature, it gave a median of about 0.75 of the measured value, and 0.6 to 1.15 for eight in ten. Most bulk selenides read about 0.7, as did Ge₂Sb₂Te₅, the best-measured film, while one laboratory's films and two Te-rich glasses mostly read high. It followed the changes among bulk Ge–Ga–Se glasses, but among like tellurides it did worse than assuming none. Other temperatures are unchecked, and many such glasses soften or crystallise below 600 K.", "at_300_k_w_per_m_k": 0.152, "along_x_y_and_z_at_300_k_w_per_m_k": [0.169, 0.161, 0.126], "by_temperature_w_per_m_k": {"100 K": 0.142, "150 K": 0.148, "200 K": 0.15, "250 K": 0.151, "300 K": 0.152, "400 K": 0.153, "500 K": 0.153, "600 K": 0.153}}, "run_times": ["r²SCAN+rVV10 relaxation, perturbation theory and Allen–Feldman sums in our DFT code (100 atoms): 892 s on 16 vCPUs (AMD EPYC)."]}